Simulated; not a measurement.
{"formula": "AlSb2S4Br", "space_group": "C2/m", "property": "Bader charges", "method": {"name": "r²SCAN+rVV10, with Bader's analysis of the density", "program": "our DFT code", "known_error": "In our tests on over 100 crystals, our DFT code's and VASP's mean charges of an element differed by 0.01 e in the median, and by about 0.3 e at most, in perchlorates, where our DFT code's match a calculation with all the electrons."}, "notes": ["Sites are numbered by element in the order of the structure's list, and are given only where an element's atoms differ by 0.05 e or more.", "A Bader charge is not an oxidation state: in a salt it's usually smaller, and in an alloy it also counts how the atoms share the space.", "Our own script averages the atoms' charges, and gives any maximum of the density on a bond between two like atoms of a non-metal or metalloid to those atoms.", "The values leave out spin–orbit coupling.", "The remaining notes are on the crystal's structure and ground state.", "The gap in r²SCAN+rVV10 is typically 20 to 30% too narrow, by our tests."], "structure": {"cell": {"a": 12.065, "b": 3.682, "c": 9.397, "beta": 118}, "sites": [["Al", "2a", 0, 0, 0], ["Sb", "4i", 0.2116, 0, 0.7603], ["S", "4i", 0.1579, 0, 0.2794], ["S", "4i", 0.3891, 0, 0.0528], ["Br", "2d", 0, 0.5, 0.5]], "relaxed_in": "r²SCAN+rVV10", "starting_structure": "a calculated one, made by putting other elements into a structure from the Materials Project or the Crystallography Open Database and relaxing it with the learned potential PET-OMat"}, "values": {"mean_charges_e": {"Al": 2.35, "Sb": 1.32, "S": -1.1, "Br": -0.6}, "charges_of_unlike_sites_e": {"S1": -0.97, "S2": -1.23}, "mean_basin_volumes_Å3": {"Al": 4.8, "Sb": 20.8, "S": 26.3, "Br": 32.6}}, "ground_state": {"method": "r²SCAN+rVV10", "program": "our DFT code", "energy_above_hull_meV_per_atom": 28, "magnetic_order": "none"}, "run_times": {"this_property": ["Our DFT code, r²SCAN+rVV10 single point with Bader charges (8 atoms, 216 k-points): 37 s on 4 vCPUs (Intel Xeon)."]}}